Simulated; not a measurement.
{"formula": "Ba2InBi2", "space_group": "Cmc2_1", "property": "relaxed structure and formation energy", "method": {"name": "r²SCAN+rVV10", "program": "dft"}, "notes": ["DFT took every step of the relaxation. No distortion of lower symmetry was looked for, except any that an order of spins or orbitals brings, so the crystal may be unstable against one.", "The values with spin–orbit coupling rest on a further run, with no atom moved. All the others leave it out.", "The hull is built from a list of measured and predicted phases of these elements, in the same method. Most of those were relaxed by a learned potential and then loosely by DFT, which in a few left the potential's cell as it was.", "Without spin–orbit coupling, which lowers free atoms of Tl, Pb, Bi and Po, the cohesive energy is too high.", "The states at the Fermi level are averaged over about 0.1 eV.", "A label such as Ba1 counts that element's sites, in the structure's order.", "The formation energy is relative to bcc Ba, fcc In and rhombohedral Bi.", "Our list of phases has no other structure of this formula, so none was compared."], "caution": "Some of these results are doubtful; see the notes after them.", "values": {"formation_energy_eV_per_atom": -0.872, "energy_above_hull_meV_per_atom": 70, "cohesive_energy_eV_per_atom": 3.31, "band_gap_eV": 0.0, "states_at_fermi_level_per_eV_per_atom": 0.37, "unenhanced_sommerfeld_coefficient_mJ_per_K2_per_mol_of_atoms": 0.88, "density_g_per_cm3": 6.44, "volume_Å3_per_atom": 41.64, "magnetic_order": "none", "formation_energy_with_spin_orbit_eV_per_atom": -0.869, "band_gap_with_spin_orbit_eV": 0.0, "states_at_fermi_level_with_spin_orbit_per_eV_per_atom": 0.33, "dimensions_of_bonding": 3, "is_polar": true, "nearest_neighbours_Å": {"In–Bi": 3.02, "Ba–Bi": 3.52}, "neighbours": {"Ba1": "5 Bi (1 at 3.52, 2 at 3.59 and 2 at 3.65 Å), 2 In at 3.61 Å and 2 Ba at 4.49 and 4.51 Å [2 more In at 4.24 Å]", "Ba2": "5 Bi (1 at 3.53, 2 at 3.54 and 2 at 3.65 Å), 3 In (2 at 4.15 and 1 at 4.24 Å) and 2 Ba at 4.49 and 4.51 Å", "In": "4 Bi (2 at 3.02, 1 at 3.07 and 1 at 3.32 Å) and 7 Ba (2 at 3.61, 2 at 4.15 and 3 at 4.24 Å)", "Bi1": "2 In at 3.02 Å (111° apart) and 4 Ba (1 at 3.52, 1 at 3.53 and 2 at 3.54 Å)", "Bi2": "2 In at 3.07 and 3.32 Å and 6 Ba (2 at 3.59 and 4 at 3.65 Å)"}, "lowest_mixture_of_other_formulas": [{"formula": "Ba3InBi3", "space_group": "Pnma", "share_of_atoms": 0.7, "formation_energy_eV_per_atom": -0.997, "structure_is_by_analogy": true}, {"formula": "Ba5In2Bi6", "space_group": "Pbam", "share_of_atoms": 0.217, "formation_energy_eV_per_atom": -0.927, "structure_is_by_analogy": true}, {"formula": "BaIn4", "space_group": "I4/mmm", "share_of_atoms": 0.083, "formation_energy_eV_per_atom": -0.516, "structure_is_from": "the Materials Project"}], "energy_above_that_mixture_meV_per_atom": 70, "lower_form_from_a_second_start": {"space_group": "Cmc2_1", "cell": {"a": 4.907, "b": 20.748, "c": 7.702}, "sites": [["Ba", "4a", 0, 0.0203, 0], ["Ba", "4a", 0, 0.2046, 0.3116], ["In", "4a", 0, 0.4021, 0.1687], ["Bi", "4a", 0, 0.1713, 0.7832], ["Bi", "4a", 0, 0.4153, 0.7846]]}}, "structure": {"cell": {"a": 4.975, "b": 18.279, "c": 9.159}, "sites": [["Ba", "4a", 0, 0.0323, 0], ["Ba", "4a", 0, 0.2026, 0.3564], ["In", "4a", 0, 0.4087, 0.1439], ["Bi", "4a", 0, 0.1729, 0.7377], ["Bi", "4a", 0, 0.4393, 0.7863]], "relaxed_in": "r²SCAN+rVV10", "before_relaxation": {"source": "a calculated one from the Alexandria database", "space_group": "Cmc2_1", "cell": {"a": 5.058, "b": 18.592, "c": 9.254}, "sites": [["Ba", "4a", 0, 0.0325, 0], ["Ba", "4a", 0, 0.2028, 0.3583], ["In", "4a", 0, 0.4086, 0.1457], ["Bi", "4a", 0, 0.173, 0.7381], ["Bi", "4a", 0, 0.4387, 0.7897]]}}, "notes_on_the_results": {"notes": ["Started from a learned potential's guess instead, DFT relaxes the crystal into another form, with space group Cmc2_1 and 39.21 Å³ per atom, which is 4 meV per atom lower.", "Neighbours in that form: Ba1 has 5 Bi (3 at 3.55 and 2 at 3.68 Å), 4 In (2 at 3.70 and 2 at 3.89 Å) and 2 Ba at 3.94 Å. Ba2 has 6 Bi at 3.50 to 4.13 Å. In has 3 Bi (1 at 2.97 and 2 at 3.02 Å) and 4 Ba (2 at 3.70 and 2 at 3.89 Å). Bi1 has 2 In at 3.02 Å (109° apart) and 5 Ba at 3.55 to 4.13 Å [1 more Ba at 4.53 Å]. Bi2 has 1 In at 2.97 Å and 6 Ba (2 at 3.50, 2 at 3.55 and 2 at 3.68 Å).", "The other values and the later notes are of the crystal, and not of that form.", "The relaxed crystal is itself among the listed phases, one from Alexandria.", "No moments survive from a start with parallel spins."], "on_the_method": {"known_error": "On compounds with a large volume per atom in our tests, it missed measured formation enthalpies by 0.06 eV per atom and volumes by 1.7% on average. Its competing phases and elements may have used any of our builds. Put on one zero, their energies agreed within 0.13 meV per atom in nine of ten, but about one magnetic run in fifty ended in another state."}}, "run_times": {"relaxation_and_ground_state": ["The learned potential PET-MAD, first guess at the structure, which DFT may not use (10 atoms): 14 s on 4 vCPUs (AMD EPYC).", "r²SCAN+rVV10 single point, 4 runs (10 atoms): from 19 s (80 k-points, light settings) to 21 s (24 k-points, spin-polarised) on 4 vCPUs (AMD EPYC), summing to 80 s.", "r²SCAN+rVV10 single point, 2 runs (10 atoms, spin-polarised, light settings): 12 s (135 k-points) and 14 s (80 k-points) on 16 vCPUs (AMD EPYC).", "r²SCAN+rVV10 relaxation, 6 runs (10 atoms): from 12 s (40 k-points, 5 steps) to 95 s (135 k-points, spin-polarised, 12 steps) on 16 vCPUs (AMD EPYC), summing to 4.4 min.", "r²SCAN+rVV10 single point with band energies (10 atoms, 144 k-points, bands at 118 k-points): 25 s on 16 vCPUs (AMD EPYC).", "r²SCAN+rVV10 single point with density of states (10 atoms, 48 k-points, 384-point k-mesh for the density of states): 17 s on 16 vCPUs (AMD EPYC).", "r²SCAN+rVV10+SOC single point with density of states (10 atoms, 48 k-points, 384-point k-mesh for the density of states): 46 s on 16 vCPUs (AMD EPYC).", "Together these used 1.8 vCPU-hours."]}}